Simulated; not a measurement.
{"formula": "ZrV2Al5", "space_group": "I4/mmm", "property": "electric field gradients and quadrupole couplings", "method": {"name": "r²SCAN", "program": "dft", "known_error": "In our tests on 74 crystals, none a known magnet or with a U, 83 quadrupole couplings lay typically 10% from the measured ones, but small ones can be far off, and in four salts with nearly degenerate d orbitals Fe's Mössbauer splittings were mostly 1.6 to 3 times too large."}, "notes": ["The gradients are for atoms at rest. Vzz is the tensor's principal value of largest size. A coupling is the size of eQVzz/h, for the isotope's tabulated quadrupole moment Q (Stone, IAEA, INDC(NDS)-0833, 2021). A site's number counts its element's sites in the structure's order.", "The gradients are those of the magnetic state, whose order, uneven filling of the orbitals or slight distortion can give a site a gradient or an asymmetry that the structure's symmetry forbids. Where it makes a site's atoms differ, the largest is given. An NQR line leaves out the hyperfine field of that order, which would split it."], "caution": "Some of these results are doubtful; see the notes after them.", "values": {"sites": {"Zr": {"Vzz_1e21_V_per_m2": 1.77, "asymmetry": 0.0, "isotope": "91Zr", "quadrupole_coupling_size_MHz": 7.51, "highest_NQR_line_MHz": 2.25}, "V": {"Vzz_1e21_V_per_m2": 1.59, "asymmetry": 0.0, "isotope": "51V", "quadrupole_coupling_size_MHz": 2.0, "highest_NQR_line_MHz": 0.428}, "Al1": {"Vzz_1e21_V_per_m2": 3.28, "asymmetry": 0.0, "Vzz_axis": "along c", "isotope": "27Al", "quadrupole_coupling_size_MHz": 11.6, "highest_NQR_line_MHz": 3.49}, "Al2": {"Vzz_1e21_V_per_m2": 1.51, "asymmetry": 0.76, "Vzz_axis": "at right angles to c", "isotope": "27Al", "quadrupole_coupling_size_MHz": 5.34, "highest_NQR_line_MHz": 1.47}}}, "structure": {"cell": {"a": 3.931, "c": 16.265}, "sites": [["Zr", "2a", 0, 0, 0], ["V", "4e", 0, 0, 0.2458], ["Al", "2b", 0, 0, 0.5], ["Al", "8g", 0, 0.5, 0.1336]], "relaxed_in": "r²SCAN", "starting_structure": "a calculated one from the Alexandria database"}, "ground_state": {"method": "r²SCAN", "program": "dft", "energy_above_hull_meV_per_atom": 51, "magnetic_order": "antiferromagnetic"}, "notes_on_the_results": {"notes": ["By Löwdin's projections, Al1's p orbital along the axis of Vzz holds 0.58 electrons, and the two across it 0.76 each on average; Al2's p orbital along the axis of Vzz holds 0.72 electrons, and the two across it 0.82 each on average. These counts move charge from anions to cations, so they compare only between sites with like neighbours, and to about 0.03 electron. In our tests an imbalance of under 0.2 electron followed the gradient poorly.", "At Zr and V, a coarser mesh of k-points may change the gradient by up to a quarter, or by 0.04 × 10²¹ V/m² where it is small.", "The remaining notes are on the crystal's structure and ground state.", "Only some starts reach its moments, and DFT often gives such a metal moments that the real one lacks, so this one's may not be real."]}, "run_times": {"this_property": ["r²SCAN single point with electric field gradients, 2 runs (8 atoms, spin-polarised): 44 s (1,600 k-points) and 60 s (3,087 k-points) on 16 vCPUs (AMD EPYC).", "r²SCAN single point (8 atoms, 784 k-points, spin-polarised): 73 s on 4 vCPUs (AMD EPYC).", "Together these used 33 vCPU-minutes."]}}